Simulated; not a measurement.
{"formula": "Sc5RhPd2", "space_group": "Pbam", "property": "electric field gradients and quadrupole couplings", "method": {"name": "r²SCAN", "program": "our DFT code", "known_error": "In our tests on 74 crystals, 83 quadrupole couplings of various elements lay typically 10% from the measured ones, and within 25% four times in five, though small ones can be far off."}, "notes": ["The gradients are for atoms at rest. Vzz is the tensor's principal value of largest size. A coupling is the size of eQVzz/h, for the isotope's tabulated quadrupole moment Q (Stone, IAEA, INDC(NDS)-0833, 2021). A site's number counts its element's sites in the structure's order.", "The gradient at Pd is what is left of large parts that cancel. In our repeats of gradients over 0.3 × 10²¹ V/m² that passed our other checks, our DFT code's and VASP's sizes differed by over a quarter at 3 of 36 sites of Pd and 12 of 55 of Pt."], "caution": "Some of these results are doubtful; see the notes after them.", "values": {"sites": {"Sc1": {"Vzz_1e21_V_per_m2": 1.0, "asymmetry": 0.93, "Vzz_axis": "at 71° to its shortest bond (to Pd)", "isotope": "45Sc", "quadrupole_coupling_size_MHz": 5.3, "highest_NQR_line_MHz": 1.03}, "Sc2": {"Vzz_1e21_V_per_m2": -1.11, "asymmetry": 0.05, "Vzz_axis": "at 69° to its shortest bond (to Rh)", "isotope": "45Sc", "quadrupole_coupling_size_MHz": 5.91, "highest_NQR_line_MHz": 1.27}, "Sc3": {"Vzz_1e21_V_per_m2": 0.9, "asymmetry": 0.74, "Vzz_axis": "along a", "isotope": "45Sc", "quadrupole_coupling_size_MHz": 4.76, "highest_NQR_line_MHz": 0.961}, "Rh": {"Vzz_1e21_V_per_m2": -15.3, "asymmetry": 0.6}, "Pd": {"Vzz_1e21_V_per_m2": 8.2, "asymmetry": 0.5, "isotope": "105Pd", "quadrupole_coupling_size_MHz": 131, "highest_NQR_line_MHz": 37.6}}}, "structure": {"cell": {"a": 6.153, "b": 11.009, "c": 4.578}, "sites": [["Sc", "2a", 0, 0, 0], ["Sc", "4g", 0.1523, 0.2845, 0], ["Sc", "4h", 0.1735, 0.6018, 0.5], ["Rh", "2c", 0, 0.5, 0], ["Pd", "4h", 0.1001, 0.8569, 0.5]], "relaxed_in": "r²SCAN", "starting_structure": "a calculated one from the Alexandria database"}, "ground_state": {"method": "r²SCAN", "program": "our DFT code", "energy_above_hull_meV_per_atom": 38, "magnetic_order": "none"}, "notes_on_the_results": {"notes": ["At Rh and Pd, a coarser mesh of k-points may change the gradient by up to a quarter, or by 0.04 × 10²¹ V/m² where it is small.", "Where the asymmetry is near 1, Vzz's sign and axis say little."]}, "run_times": {"this_property": ["Our DFT code, r²SCAN single point with electric field gradients, 2 runs (16 atoms): 7 s (288 k-points) and 30 s (630 k-points) on 16 vCPUs."]}}